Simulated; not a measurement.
{"material": "amorphous Hf₀.₆Sc₀.₄O₁.₈ on 4H-SiC", "family": "amorphous insulators on GaN and silicon carbide", "design": {"channel": "4H-SiC", "host": "Hf", "guest": "Sc", "share": 0.4, "nitrogen": 0}, "what": "one cell of amorphous Hf₀.₆Sc₀.₄O₁.₈", "formula": "Hf21Sc14O63", "method": "Quenched from the melt with the learned potential PET-MAD, which also gave the vibrations, and relaxed with its cell in r²SCAN (our DFT code). The gap with vibrations is from one snapshot, so its difference from the gap at rest is noisy. A gap is at Γ. It passes over one filled level for every 20 anions, and up to as many empty ones that are spread over fewer than ten atoms. The optical permittivity is from r²SCAN in VASP.", "check_against_measurements": {"summary": "Barriers for holes were compared with 18 photoemission values from three groups, mostly of simple oxides on GaN. A change of insulator within one group's values was 0.63 eV off, against 1.03 eV for predicting no change, but among the metal oxides alone it was hardly better than predicting no change. Barriers for electrons failed the same check (1.6 eV off, no better than no change), and oxynitrides, the interface's own dipole and the other properties are unchecked.", "properties": {"barrier for holes": {"bar": "missed, with an error in a change of 0.63 eV, where 0.5 was allowed and predicting no change gives 1.03", "least_change_taken_as_resolved": "0.65 eV"}}, "failed": {"barrier for electrons": "an error in a change of 1.63 eV, against a bar of 0.50 and 1.60 for predicting no change"}}, "known_limit": "Against 12 measured cases on GaN and SiC, ten of this method's conduction edges were within about 0.8 eV, as often high as low. MgO's was about 3 eV too low, and that of an oxide of Al and Ti 1.5 eV too high. So a change in the barrier for electrons between insulators was no better than predicting none.", "caveats": ["By our own rule, a cell is partly crystallised if its cations' strongest Bragg peak is over half a perfect crystal's. Glassy ones have 0.15 to 0.4 of it, and some lie between.", "The hybrid's gaps of these glasses can miss those of real films by about 2 eV either way. Silica's is 9.9 eV against a measured 8.9 (Afanas'ev and Stesmans, 2000), and MgO's barriers on GaN are 2.3 eV for holes and 0.1 for electrons, against a measured 1.2 and 2.8 (Supardan and colleagues, 2019)."], "quench_ps": 13.8, "partly_crystallised": false, "density_g_cm3": 6.72, "optical_permittivity_zz": 3.968, "gap_ev": {"r2scan": 4.154, "hse06": 5.29, "dielectric_dependent_pbe0": 6.071, "dielectric_dependent_pbe0_with_vibrations": 5.934}, "cations": {"Hf": {"anions_around": 6.0, "median_bond_angstrom": 2.08}, "Sc": {"anions_around": 5.857, "median_bond_angstrom": 2.107}}, "largest_force_left_ev_angstrom": 0.051, "structure_from_learned_potential": {"lattice_angstrom": [[11.066, 0.0, 0.0], [0.0, 11.066, 0.0], [0.0, 0.0, 11.066]], "sites_fractional": [["O", 0.1188, 0.6738, 0.8584], ["O", 0.0705, 0.9866, 0.1125], ["O", 0.2339, 0.7872, 0.0363], ["O", 0.4917, 0.9497, 0.6868], ["Hf", 0.3851, 0.3743, 0.3475], ["Sc", 0.5991, 0.3314, 0.7978], ["O", 0.796, 0.8309, 0.1787], ["Hf", 0.411, 0.0407, 0.3083], ["Hf", 0.7917, 0.4119, 0.2035], ["O", 0.4128, 0.9542, 0.932], ["O", 0.97, 0.2089, 0.8405], ["Hf", 0.9566, 0.3943, 0.7487], ["O", 0.0261, 0.1776, 0.3744], ["O", 0.9634, 0.4992, 0.299], ["O", 0.9627, 0.9488, 0.8859], ["Hf", 0.088, 0.0727, 0.7678], ["O", 0.1895, 0.1931, 0.6688], ["O", 0.7149, 0.6895, 0.768], ["Hf", 0.2731, 0.6468, 0.149], ["Sc", 0.7608, 0.6959, 0.5868], ["O", 0.209, 0.679, 0.3043], ["O", 0.4452, 0.7207, 0.8455], ["Sc", 0.7394, 0.5882, 0.9303], ["O", 0.369, 0.4878, 0.1916], ["Sc", 0.8135, 0.1559, 0.6998], ["Hf", 0.7348, 0.0011, 0.2131], ["Sc", 0.578, 0.0443, 0.8494], ["O", 0.1563, 0.1151, 0.9384], ["Hf", 0.0843, 0.3865, 0.2032], ["O", 0.979, 0.5609, 0.6762], ["O", 0.5828, 0.706, 0.5598], ["O", 0.7556, 0.1559, 0.5298], ["O", 0.2931, 0.0052, 0.1777], ["Hf", 0.8655, 0.674, 0.2543], ["Hf", 0.9362, 0.8775, 0.0554], ["Sc", 0.9303, 0.9228, 0.4943], ["Sc", 0.5433, 0.5726, 0.1951], ["O", 0.1452, 0.4225, 0.7742], ["Hf", 0.3619, 0.8595, 0.7689], ["O", 0.852, 0.0467, 0.083], ["O", 0.789, 0.3309, 0.7367], ["Sc", 0.4873, 0.855, 0.5247], ["Sc", 0.5181, 0.786, 0.0017], ["Hf", 0.2423, 0.9623, 0.0093], ["Hf", 0.7999, 0.8571, 0.8154], ["O", 0.3667, 0.8736, 0.3851], ["O", 0.4379, 0.7195, 0.1582], ["O", 0.4217, 0.2972, 0.8175], ["O", 0.7522, 0.0282, 0.7984], ["O", 0.6216, 0.398, 0.1411], ["O", 0.4976, 0.5162, 0.3778], ["O", 0.0946, 0.9155, 0.4097], ["O", 0.193, 0.3703, 0.3447], ["O", 0.557, 0.0308, 0.1808], ["O", 0.1376, 0.5142, 0.0867], ["Sc", 0.1349, 0.0628, 0.2748], ["Hf", 0.1618, 0.5977, 0.708], ["O", 0.9119, 0.4886, 0.8957], ["O", 0.9729, 0.0568, 0.6258], ["Sc", 0.5265, 0.5938, 0.728], ["O", 0.338, 0.5367, 0.7026], ["O", 0.5981, 0.1925, 0.9594], ["O", 0.7781, 0.359, 0.3767], ["O", 0.0166, 0.3579, 0.5569], ["O", 0.424, 0.2283, 0.2351], ["O", 0.2663, 0.1211, 0.3952], ["O", 0.2024, 0.9331, 0.8037], ["O", 0.0074, 0.7278, 0.1388], ["O", 0.794, 0.531, 0.5339], ["O", 0.6002, 0.4981, 0.8644], ["O", 0.7296, 0.191, 0.2253], ["O", 0.8915, 0.7306, 0.4263], ["O", 0.5401, 0.2935, 0.4335], ["O", 0.653, 0.8849, 0.9309], ["O", 0.8495, 0.5549, 0.1001], ["O", 0.1286, 0.6491, 0.5334], ["Hf", 0.3044, 0.3542, 0.7099], ["Hf", 0.2138, 0.7852, 0.4432], ["O", 0.8342, 0.0038, 0.3606], ["O", 0.3201, 0.7894, 0.6043], ["O", 0.3153, 0.3391, 0.5264], ["O", 0.7135, 0.5731, 0.2902], ["Hf", 0.1523, 0.2482, 0.4921], ["O", 0.6038, 0.1695, 0.7111], ["Hf", 0.9992, 0.1579, 0.027], ["Hf", 0.0112, 0.6094, 0.9867], ["Sc", 0.9727, 0.5331, 0.493], ["Hf", 0.5739, 0.2218, 0.1309], ["O", 0.8393, 0.8518, 0.6356], ["O", 0.8768, 0.7387, 0.9409], ["O", 0.1234, 0.2143, 0.1526], ["O", 0.5705, 0.4387, 0.6355], ["Hf", 0.6405, 0.4509, 0.4691], ["O", 0.9267, 0.3134, 0.12], ["O", 0.6281, 0.6542, 0.0511], ["Sc", 0.5794, 0.1541, 0.5387], ["Sc", 0.8456, 0.1933, 0.3862], ["O", 0.5469, 0.0094, 0.4353]]}, "structure_after_r2scan": {"lattice_angstrom": [[10.751, -0.148, 0.432], [-0.148, 11.07, 0.46], [0.432, 0.46, 11.22]], "sites_fractional": [["O", 0.1221, 0.6839, 0.8413], ["O", 0.0633, 0.9852, 0.1137], ["O", 0.2638, 0.7916, 0.0232], ["O", 0.4753, 0.956, 0.6369], ["Hf", 0.3751, 0.3573, 0.3527], ["Sc", 0.5904, 0.3289, 0.797], ["O", 0.7832, 0.8252, 0.1936], ["Hf", 0.4087, 0.0387, 0.3022], ["Hf", 0.7868, 0.4145, 0.2093], ["O", 0.4246, 0.9652, 0.9141], ["O", 0.9771, 0.2229, 0.8628], ["Hf", 0.9566, 0.4025, 0.7615], ["O", 0.0168, 0.1594, 0.3964], ["O", 0.9642, 0.4925, 0.2976], ["O", 0.9588, 0.9574, 0.8827], ["Hf", 0.0923, 0.088, 0.7889], ["O", 0.2102, 0.1975, 0.6814], ["O", 0.7237, 0.6935, 0.7711], ["Hf", 0.267, 0.655, 0.1532], ["Sc", 0.7936, 0.6817, 0.5939], ["O", 0.1862, 0.7111, 0.2921], ["O", 0.4538, 0.7366, 0.8313], ["Sc", 0.7369, 0.5822, 0.9291], ["O", 0.3541, 0.4904, 0.2028], ["Sc", 0.8183, 0.1761, 0.6777], ["Hf", 0.7176, 0.9915, 0.2323], ["Sc", 0.5968, 0.052, 0.8621], ["O", 0.1654, 0.1256, 0.9473], ["Hf", 0.0921, 0.3871, 0.2059], ["O", 0.9636, 0.5693, 0.6675], ["O", 0.6004, 0.7064, 0.5659], ["O", 0.7679, 0.1185, 0.5239], ["O", 0.2909, 0.0041, 0.1811], ["Hf", 0.8709, 0.6678, 0.2594], ["Hf", 0.9209, 0.8831, 0.0538], ["Sc", 0.9321, 0.981, 0.5061], ["Sc", 0.5369, 0.5722, 0.1985], ["O", 0.1493, 0.4286, 0.7544], ["Hf", 0.3527, 0.8647, 0.7584], ["O", 0.8419, 0.0499, 0.0869], ["O", 0.7869, 0.3326, 0.7445], ["Sc", 0.4988, 0.8416, 0.5063], ["Sc", 0.509, 0.7878, 0.9938], ["Hf", 0.2523, 0.9724, 0.0105], ["Hf", 0.8111, 0.8576, 0.8068], ["O", 0.3656, 0.8662, 0.3909], ["O", 0.4389, 0.7236, 0.1685], ["O", 0.4073, 0.292, 0.8283], ["O", 0.7626, 0.0268, 0.7682], ["O", 0.6244, 0.4025, 0.1358], ["O", 0.4878, 0.4986, 0.3795], ["O", 0.0874, 0.9203, 0.4203], ["O", 0.1773, 0.3547, 0.352], ["O", 0.5504, 0.0344, 0.1617], ["O", 0.1407, 0.5262, 0.0836], ["Sc", 0.1298, 0.0626, 0.2809], ["Hf", 0.1727, 0.6093, 0.6936], ["O", 0.9146, 0.4933, 0.9043], ["O", 0.0002, 0.093, 0.6308], ["Sc", 0.5315, 0.6018, 0.7306], ["O", 0.3479, 0.5532, 0.7075], ["O", 0.614, 0.2014, 0.9497], ["O", 0.7661, 0.347, 0.3835], ["O", 0.0017, 0.3448, 0.5752], ["O", 0.4299, 0.2272, 0.2346], ["O", 0.2663, 0.1185, 0.398], ["O", 0.2065, 0.9485, 0.8215], ["O", 0.0087, 0.7358, 0.1258], ["O", 0.7787, 0.5144, 0.5405], ["O", 0.6031, 0.4927, 0.8569], ["O", 0.7178, 0.1876, 0.2278], ["O", 0.9085, 0.6944, 0.4243], ["O", 0.5283, 0.2687, 0.4541], ["O", 0.6636, 0.8881, 0.9339], ["O", 0.8507, 0.5604, 0.1048], ["O", 0.1454, 0.6165, 0.5157], ["Hf", 0.3254, 0.3666, 0.6998], ["Hf", 0.1984, 0.7832, 0.4421], ["O", 0.8459, 0.002, 0.3464], ["O", 0.2819, 0.7816, 0.6202], ["O", 0.2984, 0.3464, 0.523], ["O", 0.7073, 0.5653, 0.2968], ["Hf", 0.1375, 0.2334, 0.5158], ["O", 0.6039, 0.1713, 0.7043], ["Hf", 0.0011, 0.1643, 0.0418], ["Hf", 0.0131, 0.6194, 0.9828], ["Sc", 0.9747, 0.5186, 0.4887], ["Hf", 0.5813, 0.2245, 0.1211], ["O", 0.8711, 0.8494, 0.6283], ["O", 0.8752, 0.7427, 0.9414], ["O", 0.1274, 0.2149, 0.1601], ["O", 0.5335, 0.4287, 0.6399], ["Hf", 0.6283, 0.439, 0.4746], ["O", 0.9283, 0.3105, 0.1443], ["O", 0.6124, 0.6479, 0.0379], ["Sc", 0.5756, 0.118, 0.5465], ["Sc", 0.8391, 0.1873, 0.3646], ["O", 0.5749, 0.9907, 0.3967]]}, "run_times": ["r²SCAN and HSE06 on the channel's crystal in our DFT code (8 atoms): 8 s on 16 vCPUs (Intel Xeon).", "melt, quench and vibrations of the glass with PET-MAD, 6 runs (98 atoms): 1,134 to 1,281 s each on 4 vCPUs (Intel Xeon).", "r²SCAN relaxation of the glass in our DFT code, 6 runs (98 atoms): 154 to 332 s each on 16 vCPUs (AMD EPYC, Intel Xeon).", "levels of the glass in our DFT code, once with HSE06 and twice with dielectric-dependent PBE0, 6 runs (98 atoms): 350 to 711 s each on 16 vCPUs (AMD EPYC, Intel Xeon).", "melt and quench of the insulator on the channel with PET-MAD, 10 runs (278 atoms): 705 to 1,762 s each on 16 vCPUs (AMD EPYC, Intel Xeon).", "r²SCAN relaxation of the stack in our DFT code, 10 runs (374 atoms): 239 to 683 s each on 16 vCPUs (Intel Xeon)."]}